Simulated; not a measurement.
{"formula": "Ho5Ir3", "space_group": "P6_3/mcm", "property": "Mössbauer parameters", "of": {"nucleus": "193Ir"}, "method": {"name": "r²SCAN", "program": "our DFT code", "known_error": "These runs use's own PAW data, which differ from the ground state's."}, "notes": ["Spin–orbit coupling is left out, which can move the gradients at and beside Ir. In our tests it moved some heavy elements' by next to nothing, and Bi's in Bi₂Se₃ by over half.", "Where the asymmetry is near 1, the signs and Vzz's axis say little.", "The remaining notes are on the crystal's structure and ground state.", "A real form can lie above another if it is made at high pressure or temperature. DFT can also misrank two forms, as r²SCAN puts rutile above anatase, and hcp Co above bcc.", "Ho is calculated as trivalent, with its 4f electrons held in the core, so their moment and levels are left out. Its PAW file is pslibrary's, regenerated with an added f projector that was set by agreement with VASP.", "The ground state's values with spin–orbit coupling are our DFT code's without it, plus the changes that VASP finds in r²SCAN, since our DFT code can't add it with our PAW files that hold 4f electrons in the core."], "values": {"sites": {"Ir": {"isomer_shift_mm_per_s": 2.36, "quadrupole_splitting_mm_per_s": -1.96, "Vzz_1e21_V_per_m2": -11.3, "asymmetry": 0.91, "Vzz_axis": "along c"}}}, "structure": {"cell": {"a": 8.235, "c": 6.161}, "sites": [["Ho", "4d", "1/3", "2/3", 0], ["Ho", "6g", 0.2631, 0, 0.25], ["Ir", "6g", 0.6122, 0, 0.25]], "relaxed_in": "r²SCAN", "starting_structure": "a calculated one from the Materials Project"}, "ground_state": {"method": "r²SCAN", "program": "our DFT code", "energy_above_hull_meV_per_atom": null, "magnetic_order_without_4f_moments": "none"}, "notes_on_the_results": {"notes": ["The parameters are for atoms at rest. Velocities are for the γ ray of 73 keV. The splitting has the sign of eQVzz, for the ground level's tabulated quadrupole moment Q of +751 mb (Stone, IAEA, INDC(NDS)-0833, 2021).", "By Löwdin's projections in our DFT code, Ir's d orbitals hold 8.17 electrons, and dxy + dx²−y² − (dxz + dyz)/2 − dz² is −0.03, with z along the axis of Vzz. These counts move charge from anions to cations, so they compare only between sites with like neighbours, and to about 0.03 electron. A positive imbalance makes Vzz more positive, but uneven p orbitals, which aren't counted, often outweigh it.", "The isomer shift is against Ir metal, from the density at the nucleus by a straight line that is fitted to the measured shifts of 7 sites. So few sites make the known error itself unsure, and five of them are complex ions, which we calculated in salts of our own choice. Any hyperfine field from the 4f moments of Ho is left out.", "The remaining notes are on the crystal's structure and ground state.", "The crystal lies 47 meV per atom above another structure of this formula, one from the Materials Project in space group P4/ncc.", "We don't give the energy above the hull, which is in doubt."]}, "run_times": {"this_property": ["Our DFT code, r²SCAN single point with electric field gradients (16 atoms, 704 k-points): 2.0 min on 4 vCPUs (Intel Xeon).", "Our DFT code, r²SCAN single point with electric field gradients on a coarser k-mesh as a check (16 atoms, 288 k-points): 2.5 min on 4 vCPUs (Intel Xeon).", "Our DFT code, r²SCAN single point (16 atoms, 288 k-points): 25 s on 4 vCPUs (AMD EPYC).", "Together these used 20 vCPU-minutes."]}}